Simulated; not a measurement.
{"formula": "NiPd7Cu4", "space_group": "P-1", "property": "orbital make-up of the electronic states", "method": {"name": "r²SCAN, with Löwdin's projections of the states", "program": "our DFT code", "known_error": "In our tests on 61 crystals, our DFT code and VASP agreed within 0.05 eV on a centre and 1 point on a share nine times in ten, but another choice of orbitals often changes a share by 10 to 60% of itself, and typically moves a centre by 0.1 eV, or by 0.3 for an early metal's d and 0.7 for a metal's p."}, "notes": ["Our DFT code projects the states on free atoms' orbitals, made orthogonal by Löwdin's method, and our own script averages over energy, so counts and shares are approximate.", "A shell's centre is the mean energy of the middle 80% of its filled states, over all its element's atoms, and its marks are the means around their 10% and 90% points. Its count includes its share of the bonds, so a formally empty shell has one too.", "Energies are from the Fermi level, and states are counted down to −12 eV. A shell may have gaps between its marks, so its centre is a mean and needn't be a level. Weight in a distant band can pull a mark far out, and the centre too.", "Densities of states are of both spins, and are converged to about 5%, except beside narrow peaks and in dips. Those at the Fermi level are averaged over about 0.1 eV, so beside a steep edge they take in its tail.", "The rest of the states lies in shells that aren't named, such as most elements' outer s, or in no orbital, as between the atoms. Most metals' empty p shells aren't projected on, so their neighbours' counts and shares take in part of that weight.", "The remaining notes are on the crystal's structure and ground state.", "r²SCAN can give a metal moments that are too large, or that the real one lacks, and can choose the wrong order."], "structure": {"cell": {"a": 4.678, "b": 5.329, "c": 7.082, "alpha": 76.74, "beta": 72.09, "gamma": 88.42}, "sites": [["Ni", "1a", 0, 0, 0], ["Pd", "1c", 0, 0.5, 0], ["Pd", "2i", 0.1625, 0.9208, 0.3347], ["Pd", "2i", 0.3273, 0.3324, 0.6633], ["Pd", "2i", 0.4884, 0.7522, 0.9973], ["Cu", "2i", 0.1678, 0.4166, 0.3337], ["Cu", "2i", 0.3373, 0.8318, 0.6633]], "relaxed_in": "r²SCAN", "starting_structure": "a calculated one from the Alexandria database"}, "values": {"filled_shells": {"Ni 3d": {"electrons_per_atom": 8.6, "centre_eV": -2.36, "lower_mark_eV": -4.3, "upper_mark_eV": -0.8}, "Pd 4d": {"electrons_per_atom": 9.4, "centre_eV": -2.67, "lower_mark_eV": -4.7, "upper_mark_eV": -0.6}, "Cu 3d": {"electrons_per_atom": 9.8, "centre_eV": -2.17, "lower_mark_eV": -3.8, "upper_mark_eV": -0.9}}, "states_at_the_fermi_level_per_eV_per_atom": 0.57, "mean_states_per_eV_per_atom_in_ranges_from_the_fermi_level": {"−1.5 to 0 eV": 1.81, "−0.3 to 0 eV": 0.93, "0 to 0.3 eV": 0.52, "0 to 1.5 eV": 0.37}, "shares_at_the_fermi_level_percent": {"Pd 4d": 61, "Ni 3d": 12, "Cu 3d": 11, "the rest": 16}, "states_at_the_fermi_level_per_eV_per_atom_of_its_element": {"Ni 3d": 0.85, "Pd 4d": 0.6, "Cu 3d": 0.18}}, "ground_state": {"method": "r²SCAN", "program": "our DFT code", "energy_above_hull_meV_per_atom": 34, "magnetic_order": "ferromagnetic"}, "notes_on_the_results": {"notes": ["Within 1.5 eV of the Fermi level the density of states, per eV and atom and averaged over about 0.1 eV, is highest (2.43) at the lower end of that range. Within 1.5 eV of the Fermi level it is lowest (0.27) at the upper end of that range."]}, "run_times": {"this_property": ["Our DFT code, r²SCAN single point with density of states (12 atoms, 336 k-points, 1,950-point k-mesh for the density of states, spin-polarised): 7.2 min on 16 vCPUs (AMD EPYC)."]}}